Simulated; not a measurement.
{"formula": "Ti7Bi", "space_group": "I4/mmm", "property": "magnetic moments under pressure", "method": {"name": "r²SCAN, from cells of slightly less and more volume with the shape and atoms relaxed, at 0 K", "program": "dft", "known_error": "In our tests of r²SCAN on three strongly magnetic metals, the net moment's fall with pressure was within 12% of the measured one in two of them, but three times too small in YFe₂, and in 29 crystals whose d ln m/d ln V was 1 or more, another meta-GGA found no magnetic order in half, and typically differed by a factor of two in the rest."}, "notes": ["The values leave out spin–orbit coupling.", "The remaining notes are on the crystal's structure and ground state.", "r²SCAN can give a metal moments that are too large, or that the real one lacks, and can choose the wrong order."], "caution": "The crystal's structure or ground state is in some doubt; see the notes after the results.", "structure": {"cell": {"a": 4.094, "c": 17.449}, "sites": [["Ti", "2a", 0, 0, 0], ["Ti", "4e", 0, 0, 0.2514], ["Ti", "8g", 0, 0.5, 0.1339], ["Bi", "2b", 0, 0, 0.5]], "relaxed_in": "r²SCAN", "starting_structure": "a calculated one from the Alexandria database"}, "values": {"log_moment_slope_with_log_volume": 3.7, "hydrostatic_bulk_modulus_GPa": 107}, "ground_state": {"method": "r²SCAN", "program": "dft", "energy_above_hull_meV_per_atom": 32, "magnetic_order": "antiferromagnetic"}, "notes_on_the_results": {"notes": ["With 2% less and more volume (steps of 0.02 in ln V), and the shape and atoms relaxed, in the same magnetic order, the pressure changes by +2.23 and −2.05 GPa, which is a bulk modulus of 107 GPa. Each 1% of volume changes a by 0.32% and c by 0.37%.", "The integral of the spin density's size, which is 0.33 μB per atom, changes by −6.28% when squeezed and by +8.51% when stretched, so d ln m/d ln V is 3.70.", "The remaining notes are on the crystal's structure and ground state.", "In its magnetic order, a distortion strains the crystal by up to 0.2%, which is averaged out in the structure that is given."]}, "run_times": {"this_property": ["r²SCAN relaxation in a fixed cell, 9 runs (16 atoms, 288 k-points, spin-polarised): from 57 s to 3.1 min (both of those: 3 steps) on 16 vCPUs (Intel Xeon), summing to 17 min."]}}